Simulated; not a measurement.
{"formula": "Li4CdSn2S7", "space_group": "Cc", "property": "electric field gradients and quadrupole couplings", "method": {"name": "r²SCAN", "program": "dft", "known_error": "In our tests on 74 crystals, 83 quadrupole couplings of various elements lay typically 10% from the measured ones, and within 25% four times in five, though small ones can be far off."}, "notes": ["The gradients are for atoms at rest. Vzz is the tensor's principal value of largest size. A coupling is the size of eQVzz/h, for the isotope's tabulated quadrupole moment Q (Stone, IAEA, INDC(NDS)-0833, 2021). A site's number counts its element's sites in the structure's order.", "Spin–orbit coupling is left out, which can move the gradients at and beside Sn. In our tests it moved some heavy elements' by next to nothing, and Bi's in Bi₂Se₃ by over half.", "The remaining notes are on the crystal's structure and ground state.", "The gap in r²SCAN is typically 20 to 30% too narrow, by our tests."], "caution": "Some of these results are doubtful; see the notes after them.", "values": {"sites": {"Li1": {"Vzz_1e21_V_per_m2": 0.068, "asymmetry": 0.11, "Vzz_axis": "at 77° to its shortest bond (to S)", "isotope": "7Li", "quadrupole_coupling_size_MHz": 0.066, "highest_NQR_line_MHz": 0.033}, "Li2": {"Vzz_1e21_V_per_m2": 0.071, "asymmetry": 0.69, "Vzz_axis": "towards a neighbouring S", "isotope": "7Li", "quadrupole_coupling_size_MHz": 0.068, "highest_NQR_line_MHz": 0.037}, "Li3": {"Vzz_1e21_V_per_m2": -0.039, "asymmetry": 0.8, "Vzz_axis": "at 20° to its shortest bond (to S)", "isotope": "7Li", "quadrupole_coupling_size_MHz": 0.037, "highest_NQR_line_MHz": 0.021}, "Li4": {"Vzz_1e21_V_per_m2": -0.025, "asymmetry": 0.98, "isotope": "7Li", "quadrupole_coupling_size_MHz": 0.024, "highest_NQR_line_MHz": 0.014}, "Cd": {"Vzz_1e21_V_per_m2": 1.75, "asymmetry": 0.18}, "Sn1": {"Vzz_1e21_V_per_m2": 9.97, "asymmetry": 0.77}, "Sn2": {"Vzz_1e21_V_per_m2": 9.6, "asymmetry": 0.59}, "S1": {"Vzz_1e21_V_per_m2": -13.2, "asymmetry": 0.68, "isotope": "33S", "quadrupole_coupling_size_MHz": 22.1, "highest_NQR_line_MHz": 11.9}, "S2": {"Vzz_1e21_V_per_m2": 16.5, "asymmetry": 0.02, "isotope": "33S", "quadrupole_coupling_size_MHz": 27.7, "highest_NQR_line_MHz": 13.9}, "S3": {"Vzz_1e21_V_per_m2": 13.4, "asymmetry": 0.7, "isotope": "33S", "quadrupole_coupling_size_MHz": 22.5, "highest_NQR_line_MHz": 12.1}, "S4": {"Vzz_1e21_V_per_m2": 13.0, "asymmetry": 0.66, "isotope": "33S", "quadrupole_coupling_size_MHz": 21.8, "highest_NQR_line_MHz": 11.7}, "S5": {"Vzz_1e21_V_per_m2": 13.1, "asymmetry": 0.6, "isotope": "33S", "quadrupole_coupling_size_MHz": 22.1, "highest_NQR_line_MHz": 11.7}, "S6": {"Vzz_1e21_V_per_m2": 13.0, "asymmetry": 0.67, "isotope": "33S", "quadrupole_coupling_size_MHz": 21.8, "highest_NQR_line_MHz": 11.7}, "S7": {"Vzz_1e21_V_per_m2": 16.0, "asymmetry": 0.05, "isotope": "33S", "quadrupole_coupling_size_MHz": 26.8, "highest_NQR_line_MHz": 13.4}}}, "structure": {"cell": {"a": 17.572, "b": 6.957, "c": 10.38, "beta": 93.8}, "sites": [["Li", "4a", 0, 0.1595, 0], ["Li", "4a", 0.0677, 0.3175, 0.3545], ["Li", "4a", 0.2106, 0.3287, 0.07], ["Li", "4a", 0.3565, 0.3301, 0.7791], ["Cd", "4a", 0.2831, 0.1538, 0.4203], ["Sn", "4a", 0.1416, 0.1594, 0.701], ["Sn", "4a", 0.4269, 0.173, 0.1308], ["S", "4a", 0.0356, 0.3339, 0.7957], ["S", "4a", 0.1062, 0.1631, 0.1608], ["S", "4a", 0.1744, 0.3399, 0.5159], ["S", "4a", 0.2439, 0.1901, 0.8658], ["S", "4a", 0.3232, 0.3361, 0.2227], ["S", "4a", 0.3962, 0.1575, 0.5885], ["S", "4a", 0.461, 0.3361, 0.9443]], "relaxed_in": "r²SCAN", "starting_structure": "a calculated one from the Open Quantum Materials Database"}, "ground_state": {"method": "r²SCAN", "program": "dft", "energy_above_hull_meV_per_atom": 0, "magnetic_order": "none"}, "notes_on_the_results": {"notes": ["Where the asymmetry is near 1, Vzz's sign and axis say little."]}, "run_times": {"this_property": ["r²SCAN single point with electric field gradients (28 atoms, 72 k-points): 33 s on 16 vCPUs (Intel Xeon)."]}}